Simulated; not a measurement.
{"formula": "Hf2TiNiPd3As4", "space_group": "Pm", "property": "orbital make-up of the electronic states", "method": {"name": "r²SCAN, with Löwdin's projections of the states", "program": "our DFT code", "known_error": "In our tests on 61 crystals, our DFT code and VASP agreed within 0.05 eV on a centre and 1 point on a share nine times in ten, but another choice of orbitals often changes a share by 10 to 60% of itself, and typically moves a centre by 0.1 eV, or by 0.3 for an early metal's d and 0.7 for a metal's p."}, "notes": ["Our DFT code projects the states on free atoms' orbitals, made orthogonal by Löwdin's method, and our own script averages over energy, so counts and shares are approximate.", "A shell's centre is the mean energy of the middle 80% of its filled states, over all its element's atoms, and its marks are the means around their 10% and 90% points. Its count includes its share of the bonds, so a formally empty shell has one too.", "Energies are from the Fermi level, and states are counted down to −12 eV, or −17 for Hf 5d, Ti 3d, As 4s and As 4p. A shell may have gaps between its marks, so its centre is a mean and needn't be a level. Weight in a distant band can pull a mark far out, and the centre too.", "Densities of states are of both spins, and are converged to about 5%, except beside narrow peaks and in dips. Those at the Fermi level are averaged over about 0.1 eV, so beside a steep edge they take in its tail.", "The rest of the states lies in shells that aren't named, such as most elements' outer s, or in no orbital, as between the atoms. Most metals' empty p shells aren't projected on, so their neighbours' counts and shares take in part of that weight.", "These states are calculated without spin–orbit coupling, which would split Hf 5d."], "structure": {"cell": {"a": 6.435, "b": 3.811, "c": 7.608, "beta": 91.93}, "sites": [["Hf", "1a", 0, 0, 0], ["Hf", "1b", 0.0799, 0.5, 0.3768], ["Ti", "1a", 0.5046, 0, 0.8792], ["Ni", "1b", 0.6936, 0.5, 0.1266], ["Pd", "1a", 0.397, 0, 0.2611], ["Pd", "1a", 0.8984, 0, 0.6204], ["Pd", "1b", 0.1763, 0.5, 0.7487], ["As", "1a", 0.3283, 0, 0.5767], ["As", "1a", 0.7876, 0, 0.3005], ["As", "1b", 0.3059, 0.5, 0.0611], ["As", "1b", 0.7625, 0.5, 0.8181]], "relaxed_in": "r²SCAN", "starting_structure": "a calculated one from the Open Quantum Materials Database"}, "values": {"filled_shells": {"Hf 5d": {"electrons_per_atom": 3.1, "centre_eV": -3.24, "lower_mark_eV": null, "upper_mark_eV": -0.7}, "Ti 3d": {"electrons_per_atom": 2.9, "centre_eV": -2.3, "lower_mark_eV": -6.3, "upper_mark_eV": -0.6}, "Ni 3d": {"electrons_per_atom": 8.9, "centre_eV": -2.13, "lower_mark_eV": -3.8, "upper_mark_eV": -0.9}, "Pd 4d": {"electrons_per_atom": 9.2, "centre_eV": -3.78, "lower_mark_eV": -5.7, "upper_mark_eV": -1.8}, "As 4s": {"electrons_per_atom": 1.5, "centre_eV": -12.13, "lower_mark_eV": -13.1, "upper_mark_eV": -7.3}, "As 4p": {"electrons_per_atom": 3.8, "centre_eV": -4.27, "lower_mark_eV": -6.5, "upper_mark_eV": -1.2}}, "states_at_the_fermi_level_per_eV_per_atom": 0.089, "mean_states_per_eV_per_atom_in_ranges_from_the_fermi_level": {"−1.5 to 0 eV": 0.57, "−0.3 to 0 eV": 0.13, "0 to 0.3 eV": 0.21, "0 to 1.5 eV": 0.57}, "shares_at_the_fermi_level_percent": {"As 4p": 23, "Hf 5d": 23, "Ti 3d": 22, "Pd 4d": 16, "Ni 3d": 10, "As 4s": 1, "the rest": 4}, "states_at_the_fermi_level_per_eV_per_atom_of_its_element": {"Hf 5d": 0.11, "Ti 3d": 0.22, "Ni 3d": 0.099, "Pd 4d": 0.054, "As 4s": 0.003, "As 4p": 0.057}}, "ground_state": {"method": "r²SCAN", "program": "our DFT code", "energy_above_hull_meV_per_atom": 15, "magnetic_order": "none"}, "notes_on_the_results": {"notes": ["Part of Hf 5d lies far down, among the s bands, which pull its lower mark down to −8.5 eV, so that isn't given as a value.", "Within 1.5 eV of the Fermi level the density of states, per eV and atom and averaged over about 0.1 eV, is highest (0.88) at +1.30 eV. Within 1.5 eV of the Fermi level it is lowest (0.083) at −0.05 eV."]}, "run_times": {"this_property": ["Our DFT code, r²SCAN single point with density of states (11 atoms, 270 k-points, 1,530-point k-mesh for the density of states): 97 s on 16 vCPUs (AMD EPYC)."]}}